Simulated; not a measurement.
{"formula": "Sr3Ga2Sb4", "space_group": "C2/c", "property": "phonon spectrum", "method": {"name": "harmonic phonons by finite displacements in r²SCAN+rVV10", "program": "The DFT code for the forces and phonopy 4.13 for the interpolation, with our own scripts for the force constants and sums", "known_error": "In our tests of r²SCAN on insulators without moments, the highest optical frequency at Γ, without any longitudinal shift, was typically 1.3% from the measured one (91 crystals) and the entropy at 298 K 1.2% (62), with nine in ten within about 6 and 4%, but one soft polar mode was 30% too low."}, "notes": ["The force constants are from frozen waves at 6 distinct wavevectors, on a superlattice that is at least 14 Å across.", "The LO–TO splitting is from Born charges and ε∞ found by perturbation theory with r²SCAN.", "The optical frequencies at Γ are without the shift of the longitudinal modes.", "The sums over the modes are given whether or not the crystal survives to each temperature, and leave out anharmonicity and thermal expansion.", "An instability between the calculated wavevectors could be missed, as could a weak one to a uniform strain.", "The Debye temperature is that of a Debye spectrum with the same mean frequency, and can lie far from the usual one, which rests on the sound waves.", "The dispersion's lines are in the reciprocal axes of the conventional cell, and run from Γ up to the wave that doubles the primitive cell. A point with * is interpolated, which is least sure for the lowest branches, and can make a real mode imaginary. At ζ = 0 the longitudinal modes have their shift for that direction.", "Wavevectors q are in the reciprocal axes of the conventional cell.", "The values leave out spin–orbit coupling."], "caution": "The crystal's structure or ground state is in some doubt; see the notes after the results.", "values": {"has_imaginary_modes": false, "highest_frequency_cm-1": 213, "optical_frequencies_at_gamma_cm-1": [42, 49, 51, 51, 52, 57, 58, 58, 61, 66, 69, 72, 75, 77, 82, 83, 84, 87, 88, 91, 93, 99, 102, 106, 110, 114, 114, 116, 122, 123, 127, 131, 133, 133, 134, 135, 139, 149, 153, 155, 158, 167, 170, 185, 187, 191, 196, 198, 199, 201, 202], "highest_longitudinal_frequency_at_gamma_cm-1": 213, "frequencies_at_zone_boundary_cm-1": {"q = (1/2, 1/2, 0)": [30, 35, 41, 41, 46, 48, 55, 56, 58, 62, 63, 65, 69, 70, 71, 72, 77, 80, 81, 82, 84, 87, 91, 93, 94, 99, 102, 107, 107, 114, 114, 119, 121, 127, 130, 132, 134, 141, 142, 145, 151, 154, 156, 158, 170, 171, 188, 191, 194, 194, 199, 200, 202, 207], "q = (1, 0, 0)": [33, 36, 40, 40, 44, 48, 49, 52, 56, 58, 59, 60, 63, 67, 72, 72, 79, 80, 82, 83, 87, 88, 90, 106, 107, 108, 108, 109, 111, 113, 114, 120, 124, 126, 130, 132, 133, 134, 140, 142, 144, 149, 156, 160, 170, 175, 185, 191, 191, 196, 198, 198, 202, 205], "q = (0, 0, 1/2)": [36, 36, 40, 40, 45, 45, 57, 57, 60, 60, 66, 66, 72, 72, 75, 75, 76, 76, 79, 79, 84, 84, 92, 92, 100, 100, 108, 108, 110, 110, 123, 123, 128, 128, 130, 130, 134, 134, 141, 141, 148, 148, 157, 157, 172, 172, 185, 185, 197, 197, 201, 201, 205, 205], "q = (1/2, 1/2, 1/2)": [37, 45, 48, 49, 51, 55, 55, 56, 61, 64, 64, 65, 67, 69, 71, 76, 76, 80, 81, 83, 89, 89, 90, 90, 96, 100, 102, 106, 108, 110, 112, 113, 124, 128, 129, 132, 137, 138, 142, 144, 153, 153, 154, 155, 170, 174, 187, 189, 194, 195, 199, 202, 204, 206], "q = (1, 0, 1/2)": [44, 44, 48, 48, 53, 53, 55, 55, 57, 57, 67, 67, 68, 68, 70, 70, 75, 75, 76, 76, 87, 87, 93, 93, 103, 103, 110, 110, 116, 116, 120, 120, 125, 125, 127, 127, 135, 135, 137, 137, 152, 152, 155, 155, 174, 174, 187, 187, 196, 196, 198, 198, 203, 203]}, "dispersion_cm-1": {"(ζ, 0, 0)": {"ζ = 0": [0, 0, 0, 42, 49, 51, 51, 52, 57, 58, 58, 61, 66, 69, 73, 75, 77, 82, 83, 84, 87, 91, 91, 93, 99, 102, 108, 110, 114, 114, 116, 122, 123, 127, 131, 133, 134, 135, 139, 145, 153, 153, 155, 158, 169, 170, 185, 191, 192, 196, 198, 201, 202, 205], "ζ = 1/2*": [21, 22, 41, 42, 45, 45, 50, 52, 53, 57, 58, 62, 63, 71, 72, 75, 76, 78, 82, 85, 85, 87, 90, 100, 103, 105, 107, 112, 113, 117, 119, 122, 124, 126, 128, 132, 133, 137, 137, 141, 148, 153, 155, 159, 170, 172, 185, 192, 192, 196, 196, 199, 204, 204], "ζ = 1": [33, 36, 40, 40, 44, 48, 49, 52, 56, 58, 59, 60, 63, 67, 72, 72, 79, 80, 82, 83, 87, 88, 90, 106, 107, 108, 108, 109, 111, 113, 114, 120, 124, 126, 130, 132, 133, 134, 140, 142, 144, 149, 156, 160, 170, 175, 185, 191, 191, 196, 198, 198, 202, 205]}, "(0, ζ, 0)": {"ζ = 0": [0, 0, 0, 42, 49, 51, 51, 52, 57, 58, 58, 61, 66, 69, 73, 75, 77, 82, 83, 84, 87, 88, 91, 93, 100, 102, 106, 110, 114, 114, 116, 123, 124, 128, 133, 133, 134, 135, 139, 142, 149, 153, 155, 158, 167, 170, 187, 191, 196, 198, 199, 201, 202, 207], "ζ = 1/2*": [25, 29, 43, 44, 49, 54, 54, 57, 57, 59, 61, 63, 65, 69, 72, 74, 77, 81, 84, 85, 85, 88, 90, 94, 95, 95, 103, 107, 109, 112, 113, 114, 123, 127, 128, 133, 137, 140, 142, 147, 152, 155, 155, 156, 169, 172, 189, 193, 193, 195, 199, 201, 201, 207], "ζ = 1": [33, 36, 40, 40, 44, 48, 49, 52, 56, 58, 59, 60, 63, 67, 72, 72, 79, 80, 82, 83, 87, 88, 90, 106, 107, 108, 108, 109, 111, 113, 114, 120, 124, 126, 130, 132, 133, 134, 140, 142, 144, 149, 156, 160, 170, 175, 185, 191, 191, 196, 198, 198, 202, 205]}, "(0, 0, ζ)": {"ζ = 0": [0, 0, 0, 42, 49, 51, 51, 52, 57, 58, 61, 62, 66, 69, 73, 75, 77, 82, 84, 85, 87, 91, 91, 99, 99, 102, 107, 110, 114, 114, 116, 122, 123, 127, 131, 133, 134, 135, 135, 139, 150, 153, 155, 158, 168, 170, 185, 187, 191, 196, 198, 201, 202, 209], "ζ = 1/4*": [21, 21, 39, 44, 46, 49, 51, 55, 56, 59, 60, 63, 67, 68, 72, 77, 77, 80, 81, 85, 87, 88, 92, 95, 99, 103, 108, 109, 110, 113, 118, 123, 125, 128, 130, 131, 134, 136, 140, 142, 148, 149, 156, 156, 169, 172, 185, 186, 193, 196, 199, 202, 203, 207], "ζ = 1/2": [36, 36, 40, 40, 45, 45, 57, 57, 60, 60, 66, 66, 72, 72, 75, 75, 76, 76, 79, 79, 84, 84, 92, 92, 100, 100, 108, 108, 110, 110, 123, 123, 128, 128, 130, 130, 134, 134, 141, 141, 148, 148, 157, 157, 172, 172, 185, 185, 197, 197, 201, 201, 205, 205]}}, "density_of_states": {"bin_width_cm-1": 20, "percent_of_modes": [0, 3, 14, 16, 12, 13, 12, 10, 4, 10, 5]}, "mean_frequency_cm-1": 112, "mean_frequency_by_element_cm-1": {"Sr": 98, "Ga": 145, "Sb": 106}, "debye_temperature_of_the_mean_frequency_K": 214, "widest_gap_cm-1": 9, "branch_groups": [{"branches": 44, "range_cm-1": [0, 160], "kinetic_energy_percent": {"Sb": 47, "Sr": 40, "Ga": 13}}, {"branches": 2, "range_cm-1": [167, 176], "kinetic_energy_percent": {"Ga": 64, "Sb": 31}}, {"branches": 8, "range_cm-1": [185, 213], "kinetic_energy_percent": {"Ga": 62, "Sb": 35}}], "zero_point_energy_meV_per_atom": 20.8, "vibrational_free_energy_meV_per_atom": {"50 K": 19, "100 K": 13, "200 K": -16, "298 K": -55, "600 K": -221, "1000 K": -502}, "vibrational_entropy_J_per_K_mol_atoms": {"50 K": 7.5, "100 K": 18.8, "200 K": 34.0, "298 K": 43.6, "600 K": 60.7, "1000 K": 73.4}, "isochoric_heat_capacity_J_per_K_mol_atoms": {"50 K": 12.3, "100 K": 19.8, "200 K": 23.4, "298 K": 24.2, "600 K": 24.8, "1000 K": 24.9}, "isochoric_specific_heat_at_298_K_J_per_g_K": 0.245, "mean_on_site_force_constant_N_per_m": {"Sr": 56, "Ga": 100, "Sb": 97}, "rms_displacement_along_one_axis_at_298_K_Å": {"Sr": 0.124, "Ga": 0.113, "Sb": 0.109}, "rms_displacement_along_one_axis_at_0_K_Å": {"Sr": 0.048, "Ga": 0.047, "Sb": 0.041}, "rms_displacement_by_axis_at_298_K_Å": {"Sr": {"a": 0.119, "b": 0.11, "c": 0.141}, "Ga": {"a": 0.113, "b": 0.109, "c": 0.115}, "Sb": {"a": 0.107, "b": 0.098, "c": 0.12}}}, "structure": {"cell": {"a": 14.378, "b": 11.261, "c": 7.182, "beta": 91.87}, "sites": [["Sr", "4e", 0, 0.103, 0.25], ["Sr", "8f", 0.1221, 0.3758, 0.9815], ["Ga", "8f", 0.204, 0.1182, 0.5832], ["Sb", "8f", 0.1161, 0.3259, 0.4834], ["Sb", "8f", 0.1536, 0.0887, 0.9312]], "relaxed_in": "r²SCAN+rVV10", "starting_structure": "a calculated one from the Alexandria database"}, "ground_state": {"method": "r²SCAN+rVV10", "program": "dft", "energy_above_hull_meV_per_atom": 37, "magnetic_order": "none"}, "notes_on_the_results": {"notes": ["The zone's boundary is listed only where a wave doubles the cell. The softest mode there has 61% of its kinetic energy on Sb, 20% on Sr and 19% on Ga, and moves the atoms mostly along c.", "The remaining notes are on the crystal's structure and ground state.", "In r²SCAN+rVV10, a gap as narrow as this crystal's is often half the real one, or less."]}, "run_times": {"this_property": ["r²SCAN+rVV10 single point, 125 runs: from 25 s (18 atoms, 128 k-points) to 11 min (36 atoms, 64 k-points) on 16 vCPUs, summing to 5.0 h.", "r²SCAN DFPT permittivity and Born charges with their ground state (18 atoms, 64 k-points, further k-points of its own for the field's response): 2.3 min on 16 vCPUs (AMD EPYC).", "phonopy, phonon spectrum and thermal properties from given force constants (18 atoms): 4 s on 4 vCPUs (AMD EPYC).", "phonopy, phonon density of states from given force constants (18 atoms): 2 s on 4 vCPUs (AMD EPYC).", "phonopy, phonon dispersion from given force constants (18 atoms): 2 s on 4 vCPUs (AMD EPYC).", "Together these used 80 vCPU-hours."]}}